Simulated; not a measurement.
{"formula": "LuNbO4", "space_group": "C2/c", "property": "core-level shift in X-ray photoemission", "of": {"line": "Nb 3d", "reference": "niobium, in space group 229"}, "method": {"name": "r²SCAN without spin–orbit coupling, with a core electron taken out of one atom in a supercell of 72 atoms, and the valence electrons relaxed (ΔSCF). Our own script subtracts the reference crystal's result", "program": "VASP 6.6.1, with our DFT code and pydefect 0.10.1 for a charged supercell's images", "known_error": "In our tests on 16 lines of oxides with a gap, 11 shifts were 0.4 to 1.5 eV above the measured ones, by 1.1 on average, and the others, which were Ti's and those of the narrow-gap Bi₂O₂Se, were up to 0.8 below them."}, "notes": ["The hole leaves the supercell charged. The screening part includes a correction of +0.47 eV for its periodic images, with the electrons' permittivity of 4.4 to 4.9 that our DFT code gives in r²SCAN.", "Counted from the valence band's top, as the known error's measurements of such crystals are too, a shift tells as much of that top as of the atom's charge. Counted from the Fermi level, as most spectra are, the line would lie higher by up to that top's real distance from the conduction band. The top is r²SCAN's, whose error differs between kinds of state, so a small shift between two crystals with unlike tops may be the functional's.", "The f states of Lu are treated as ordinary bands, without spin–orbit coupling or a correction for their correlation. If they lie at the valence band's top, the energy, which is counted from there, is less sure than usual.", "A positive shift is a higher binding energy than the reference's. The initial-state part is from the level's depth in the ground state, and the screening part is positive where the hole is screened less well than in the reference. Satellites, vibrations and surfaces are left out.", "The level's depth is from the crystal's own cell, and the screening part from two runs of the supercell with the same settings, with the hole and without. There the hole's atom is a species of its own, and the others may have softer PAW files.", "The reference was calculated at its measured structure.", "The remaining notes are on the crystal's structure and ground state.", "In a wide-gap oxide of Ti, V, Nb, Ta, Mo or W, the gap in r²SCAN is typically 0 to 15% below the measured edge of absorption, by our tests."], "structure": {"cell": {"a": 7.015, "b": 10.833, "c": 5.054, "beta": 132.18}, "sites": [["Lu", "4e", 0, 0.1282, 0.25], ["Nb", "4e", 0, 0.6098, 0.25], ["O", "8f", 0.1652, 0.2881, 0.6631], ["O", "8f", 0.2498, 0.0324, 0.7931]], "relaxed_in": "r²SCAN", "starting_structure": "a calculated one from the Materials Project"}, "values": {"binding_energy_from_the_valence_band_top_eV": 204.56, "binding_energy_shift_eV": 2.26, "initial_state_part_eV": 0.35, "screening_part_eV": 1.91, "counted_from": "the valence band's top", "reference_counted_from": "the Fermi level"}, "ground_state": {"method": "r²SCAN", "program": "our DFT code", "energy_above_hull_meV_per_atom": 0, "magnetic_order": "none"}, "run_times": {"this_property": ["Our DFT code, r²SCAN DFPT permittivity and Born charges with their ground state (12 atoms, 75 k-points, 144-point k-mesh for the field's response in a reduced basis): 2.7 min on 16 vCPUs (AMD EPYC).", "pydefect, image-charge correction: 2 s on 4 vCPUs (AMD EPYC).", "Its runs, timed or not, include those on its reference."]}}